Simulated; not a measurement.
{"formula": "HfFeCo2", "space_group": "R-3m", "property": "magnetocrystalline anisotropy and orbital moments", "method": {"name": "r²SCAN with spin–orbit coupling, in the projected form, by second variation, summed by tetrahedra, without the spins' canting", "program": "dft", "known_error": "On 20 ferromagnetic metals in our tests, given their measured structures and orders, it had the measured easy direction for 16 and the anisotropy constant within a factor of two for 10, but another order can reverse its sign. r²SCAN has no unique form for spins that can tilt. On 60 random magnets with small cells, in the DFT code but with smearing, older PAW data and coarser k-meshes, the spin–orbit part in its multicollinear form, which we trust less, differed from the projected form's by a median of 21%, and had the other sign for 6."}, "notes": ["With so heavy an element, second variation can be a third off a self-consistent result.", "The anisotropy is for 0 K, and includes the dipolar energy. We haven't tested the orbital moments against measurements.", "An element's sites are numbered as they come in the structure.", "The remaining notes are on the crystal's structure and ground state.", "r²SCAN puts the magnetic metals Cr, Fe and Co too low in energy beside many of their compounds, so one that has been made can seem unstable, most of all where that element is among its competing phases.", "r²SCAN can give a metal moments that are too large, or that the real one lacks, and can choose the wrong order."], "values": {"anisotropy_constant_MJ_per_m3": -0.48, "anisotropy_energy_meV_per_magnetic_atom": -0.054, "easy_plane_at_right_angles_to": "c", "direction_is_clear_of_the_k_point_error": true, "field_that_turns_it_out_of_the_plane_T": 1.2, "spin_magnetisation_T": 1.02, "orbital_moments_μB": {"spins along c": {"Hf1": -0.035, "Hf2": -0.055, "Fe1": 0.087, "Fe2": 0.077, "Co": 0.098}, "spins along a": {"Hf1": -0.058, "Hf2": -0.042, "Fe1": 0.046, "Fe2": 0.06, "Co": 0.094}}}, "structure": {"cell": {"a": 4.904, "c": 23.139}, "sites": [["Hf", "3a", 0, 0, 0], ["Hf", "6c", 0, 0, 0.1412], ["Fe", "3b", 0, 0, 0.5], ["Fe", "6c", 0, 0, 0.3343], ["Co", "18h", 0.1644, 0.8356, 0.2495]], "relaxed_in": "r²SCAN", "starting_structure": "a calculated one from the Alexandria database"}, "ground_state": {"method": "r²SCAN", "program": "dft", "energy_above_hull_meV_per_atom": 96, "magnetic_order": "ferromagnetic"}, "notes_on_the_results": {"notes": ["Spin–orbit coupling is added to the collinear state by second variation. In r²SCAN the spin moments within atomic spheres are Hf1 −0.37, Hf2 −0.38, Fe1 2.55, Fe2 2.74, Co 1.52 μB. The magnetic atoms are taken to be those of Fe1, Fe2 and Co.", "The spins lie in the plane at right angles to c. Along c they cost 0.054 meV per magnetic atom more, so K = −0.48 MJ/m³, to within about 0.03 from the k-points and how they are summed.", "In meV per magnetic atom, the energy along a less that along c is made of −0.073 from spin–orbit coupling in second variation with smearing, −0.001 from removing the smearing and +0.020 from the dipolar fields between the atoms (without a sample's shape). Half the change in each element's spin–orbit energy is Hf −0.125, Fe −0.013, Co +0.064. That splits what two elements cause together equally between them, and would add up to the first part if second order were exact.", "Orbital moments are means over a site's atoms, projected on orthogonalised (Löwdin) atomic orbitals, in second variation, and positive where parallel to the atom's spin.", "As a magnet it has no easy axis, and so no magnetic hardness.", "The dipolar part is summed over the spin density of the run without spin–orbit coupling. It leaves out each atom's field on itself, taking an atom to be all the points that lie nearest to it. With touching spheres as the atoms, it would be +0.021 meV per magnetic atom, in place of +0.020.", "In its projected form, r²SCAN sees the spin density only along the direction that is being tested, so a tilt of the spins away from that direction has no exchange field. Symmetry lets the spins cant when they lie along some of these directions. The projected form leaves out the energy of that canting, which can exceed the whole anisotropy, and reverse its sign.", "The finest k-mesh has 6,912 points. The directions' energies are summed on it by tetrahedra, which have no smearing but converge more slowly with the k-mesh. The density, the spin and orbital moments and the elements' shares have a Gaussian smearing of 0.1 eV. The PAW data and the cutoff, of 561 eV, are the defaults of the DFT code."]}, "run_times": {"this_property": ["r²SCAN single point (12 atoms, 256 k-points, spin-polarised): 62 s on 4 vCPUs (Intel Xeon).", "NumPy and SciPy, dipolar sum over the spin density: 9 s on 4 vCPUs (Intel Xeon).", "r²SCAN single point with force-theorem magnetic anisotropy, continued from the converged state, 2 runs (12 atoms, 256 k-points, spin-polarised): 8.7 min (2,048-point k-mesh for the non-self-consistent bands) and 19 min (6,912-point k-mesh for the non-self-consistent bands) on 4 vCPUs (Intel Xeon).", "Together these used 1.9 vCPU-hours."]}}